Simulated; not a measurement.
{"material": "GaN with Ca on 25% of the cation sites and Si on 25% of the cation sites, stress-free", "series": ["GaN with 12 X on cation sites and 12 Si on cation sites, in a cell of 48 formula units, stress-free: the element X changes", "GaN with 12 Ca on cation sites and 12 X on cation sites, in a cell of 48 formula units, stress-free: the element X changes", "GaN with n Ca on cation sites and n Si on cation sites, in a cell of 48 formula units, stress-free: the number n changes"], "method": "Plane-wave PAW DFT in our DFT code, with static nuclei, in a neutral periodic cell of 48 formula units, Ga24Ca12Si12N48. Structures were searched with the learned potential PET-MAD, which also proposed the steps, and relaxed on r²SCAN+rVV10's forces at the k-point (¼, ¼, ¼). Values in r²SCAN, PBEsol and LDA are each relaxed again in that functional, on its own lattice, and HSE06's are single points on the r²SCAN+rVV10 structures. Energies, gaps and charges are taken on four k-points that include Γ, after a search for lower electronic states, which also tries spin in the main method, and in the others if the gap is narrow. A gap is between the last filled and the first empty level there, a defect's included. The smooth cutoff is centred at 570 eV, or 510 eV in HSE06. The cell's size and c/a are free, and it keeps its hexagonal shape. The cations are in one fixed quasi-random arrangement. Coordinations are Hoppe's effective ones, with their weighted bond lengths. The dopants' and vacancies' sites aren't searched again in the reversed state, so it can differ in energy. Uniform reversal is a climbing elastic band on which the columns of atoms along c are held in step. The atoms are otherwise free. A barrier is its top over the starting state. That top wasn't tested for a second unstable direction, so a lower way may lie beside it. The polarisation is half the charge that a reversal moves along c, by Berry phases. Those phases, and the images' and the reversed state's energies, are at (¼, ¼, ¼). The steepest slope is the field along c at which the band's own path would run downhill throughout. Nothing is relaxed in a field, so it only estimates the intrinsic coercive field. Real films switch by nuclei and moving walls, at lower fields. The free path holds no atoms, and its barrier depends on the cell's size. It was searched with PET-MAD, on which its way between the saddles rests. The other methods have only the saddle that is highest in the main one.", "known_errors": ["The checks against measurements give mean differences, for r²SCAN+rVV10 unless another method is named. Our marks were set beforehand. A value's is in brackets, and changes between compositions or stresses have to be within 50% of their size, with 80% going the right way.", "The polarisation, against the remanent one of AlScN, AlBN, AlYN, AlGdN, GaScN and ZnMgO films: 7% off on 15 values (mark 10%); the changes are 37% off; 6 of 6 go the right way. This met our marks.", "The steepest slope of a uniform reversal's energy against its polarisation, in stress-free cells, against alloy films' coercive fields: 4.0 times as large on 9 values (mark 50%). This missed our marks. In clamped AlScN it's 6 times. Films switch by nuclei and moving walls.", "That slope's relative changes, against those of coercive fields: the changes are 39% off; 12 of 14 go the right way. This met our marks.", "Barriers have no measured values. Other dopants weren't checked, nor the effects of vacancies.", "VASP's r²SCAN+rVV10 differs by 1% on 6 barriers (of 228 meV per formula unit on average).", "In undoped crystals, on 24 barriers (of 409 meV per formula unit on average), the differences from the RPA are 3% for r²SCAN+rVV10, 4% for r²SCAN, 8% for PBEsol, 4% for LDA and 2% for HSE06.", "The free path is searched twice, the second time harder, and the lower sound one is kept. ", "Our DFT code warns that the Berry phases' mesh is coarse, but 2×2×4 k-points changed 7 polarisations by 0.2% at most.", "Another quasi-random arrangement of the dopants changed 12 uniform barriers by 4% on average, and 19 meV per formula unit at most."], "starting_state": {"r²SCAN+rVV10": {"a_A": 3.279, "c_A": 5.173, "c_over_a": 1.578, "mean_u": 0.3848, "least_and_most_buckling_of_a_column_A": [0.21, 0.9], "volume_per_cation_site_A3": 24.08, "by_element": {"Ga": {"coordination": 3.8, "bond_A": 1.952, "bader_charge_e": 1.64}, "Ca": {"coordination": 4.1, "bond_A": 2.283, "bader_charge_e": 1.45}, "Si": {"coordination": 3.7, "bond_A": 1.76, "bader_charge_e": 3.11}, "N": {"coordination": 2.9, "bond_A": 1.874, "bader_charge_e": -1.96}}}, "gap_eV": {"r²SCAN+rVV10": 1.79, "HSE06": 2.65}}, "uniform_reversal": {"by the layered hexagonal structure": {"motion": "Each buckled layer flattens, and buckles the other way.", "barrier_meV_per_formula_unit": {"r²SCAN+rVV10": 360.1, "r²SCAN": 362.1, "PBEsol": 328.4, "LDA": 334.4, "HSE06": 362.0}, "polarisation_uC_per_cm2": {"r²SCAN+rVV10": 121.0, "r²SCAN": 119.9, "PBEsol": 121.0, "LDA": 123.4}, "steepest_slope_as_a_field_there_and_back_MV_per_cm": {"r²SCAN+rVV10": [36.8, 47.2], "r²SCAN": [37.5, 50.0], "PBEsol": [36.3, 44.0], "LDA": [37.1, 44.4]}, "reversed_state's_energy_meV_per_formula_unit": {"r²SCAN+rVV10": 4.6, "r²SCAN": 5.2, "PBEsol": 3.2, "LDA": 2.3}, "r²SCAN+rVV10": {"anions'_mean_travel_against_the_cations_A": 1.198, "effective_charge_of_an_anion_over_that_travel_e": -3.04, "images": {"charge_switched_uC_per_cm2": [0.0, 2.9, 9.5, 25.2, 53.6, 90.5, 126.1, 167.1, 202.7, 224.6, 234.8, 239.7, 242.0], "energy_meV_per_formula_unit": [0.0, 7.9, 44.2, 129.1, 252.4, 340.1, 359.8, 329.2, 226.4, 119.2, 51.7, 14.6, 4.6], "largest_force_left_eV_per_A": 0.03}}, "top": {"r²SCAN+rVV10": {"a_A": 3.393, "c_A": 4.841, "c_over_a": 1.427, "mean_u": 0.5086, "least_and_most_buckling_of_a_column_A": [-0.09, 0.05], "volume_per_cation_site_A3": 24.13, "by_element": {"Ga": {"coordination": 3.4, "bond_A": 1.945, "bader_charge_e": 1.63}, "Ca": {"coordination": 4.6, "bond_A": 2.309, "bader_charge_e": 1.45}, "Si": {"coordination": 3.7, "bond_A": 1.764, "bader_charge_e": 3.09}, "N": {"coordination": 2.8, "bond_A": 1.876, "bader_charge_e": -1.95}}}, "gap_eV": {"r²SCAN+rVV10": 1.18, "HSE06": 1.95}}}}, "lowest_free_path_found": {"search": "PET-MAD relaxed 10 paths, towards 1 reversed state. The one that was kept, by its r²SCAN+rVV10 top, began as the route by the layered hexagonal structure, taken by single columns. It has 13 high summits in PET-MAD, of which r²SCAN+rVV10 refined 1.", "barrier_meV_per_formula_unit": {"r²SCAN+rVV10": 57.9, "r²SCAN": 53.9, "PBEsol": 54.3, "LDA": 58.7, "HSE06": 51.9}, "PET-MAD": {"deepest_well_on_the_way_under_both_polar_states_meV_per_formula_unit": 15}, "r²SCAN+rVV10": {"barrier_eV_per_cell": 2.78, "barrier_over_the_lowest_uniform_one": 0.16, "columns_at_the_top": {"under a fifth of the way": 11, "on their way": 3, "over four fifths of the way": 10}}, "top": {"r²SCAN+rVV10": {"a_A": 3.291, "c_A": 5.216, "c_over_a": 1.585, "mean_u": 0.5041, "least_and_most_buckling_of_a_column_A": [-0.85, 0.89], "volume_per_cation_site_A3": 24.46, "by_element": {"Ga": {"coordination": 3.8, "bond_A": 1.949, "bader_charge_e": 1.64}, "Ca": {"coordination": 4.0, "bond_A": 2.297, "bader_charge_e": 1.46}, "Si": {"coordination": 3.8, "bond_A": 1.762, "bader_charge_e": 3.11}, "N": {"coordination": 2.9, "bond_A": 1.871, "bader_charge_e": -1.96}}}, "gap_eV": {"r²SCAN+rVV10": 1.43, "HSE06": 2.3}}}, "changes": {"from": "GaN, stress-free", "the barrier to uniform reversal by the layered hexagonal structure, in meV per formula unit": {"r²SCAN+rVV10": -130.1, "r²SCAN": -133.3, "PBEsol": -139.7, "LDA": -152.6, "HSE06": -127.7, "methods_agree_on_the_sign": "yes"}, "the barrier on the lowest free path found, in meV per formula unit": {"r²SCAN+rVV10": -68.3, "r²SCAN": -66.1, "PBEsol": -64.2, "LDA": -67.9, "HSE06": -64.5, "methods_agree_on_the_sign": "yes"}, "the polarisation that reverses by the layered hexagonal structure, in μC/cm²": {"r²SCAN+rVV10": -13.2, "r²SCAN": -13.6, "PBEsol": -12.7, "LDA": -13.2, "methods_agree_on_the_sign": "yes"}}, "r²SCAN+rVV10_structure_at_the_top_by_the_layered_hexagonal_structure": {"cell_A": [[10.179, 0.0, 0.0], [0.0, 11.754, 0.0], [0.0, 0.0, 9.682]], "fractional_positions": {"Ga": "0.9955 0.0006 0.9914; 0.1732 0.2516 0.9860; 0.9861 0.9962 0.4376; 0.1784 0.2541 0.4435; 0.9954 0.1702 0.7158; 0.1546 0.4145 0.7128; 0.9782 0.6543 0.2489; 0.0045 0.4983 0.4685; 0.9824 0.6660 0.6809; 0.3553 0.1752 0.2196; 0.5099 0.4119 0.2108; 0.5064 0.2522 0.5043; 0.5088 0.9469 0.2229; 0.5213 0.9102 0.7236; 0.8471 0.2703 0.9573; 0.6733 0.0044 0.4586; 0.8285 0.2378 0.4795; 0.6862 0.1624 0.7412; 0.8370 0.4199 0.6801; 0.6753 0.4992 0.9632; 0.8150 0.9210 0.1705; 0.6565 0.5060 0.4786; 0.8146 0.7687 0.4514; 0.6903 0.6850 0.7249", "Ca": "0.9927 0.1706 0.2179; 0.1654 0.4314 0.2205; 0.1745 0.8884 0.2176; 0.1442 0.9084 0.7097; 0.3311 0.9896 0.9715; 0.3383 0.9918 0.4666; 0.3304 0.1640 0.7201; 0.5191 0.4270 0.7270; 0.3296 0.5063 0.9371; 0.3494 0.6918 0.6852; 0.6424 0.0114 0.9693; 0.8373 0.7342 0.9757", "Si": "0.0052 0.4961 0.9647; 0.1685 0.7361 0.9710; 0.1204 0.7515 0.4703; 0.5132 0.2615 0.9371; 0.4844 0.7381 0.0476; 0.3412 0.6349 0.2833; 0.3414 0.4891 0.5018; 0.5194 0.7403 0.4162; 0.6677 0.1898 0.1921; 0.8152 0.4177 0.2642; 0.6646 0.6475 0.2177; 0.8339 0.9283 0.7575", "N": "0.9810 0.9791 0.2034; 0.1919 0.2468 0.2195; 0.9985 0.1652 0.4700; 0.1822 0.4282 0.4652; 0.9638 0.0130 0.7282; 0.1442 0.2584 0.7192; 0.0036 0.1695 0.9705; 0.1355 0.4127 0.9586; 0.9574 0.4942 0.2570; 0.1799 0.6907 0.3075; 0.9684 0.6749 0.4565; 0.1324 0.8963 0.4576; 0.9944 0.5040 0.6869; 0.1448 0.7254 0.6460; 0.0429 0.6383 0.9832; 0.1353 0.8742 0.9681; 0.3440 0.0155 0.2219; 0.5205 0.2533 0.2158; 0.3432 0.1847 0.4752; 0.4969 0.4185 0.4812; 0.3561 0.9680 0.7237; 0.5305 0.2418 0.7448; 0.3610 0.1981 0.9730; 0.5235 0.4075 0.9708; 0.3626 0.4983 0.2514; 0.4917 0.7074 0.2347; 0.3892 0.6460 0.4642; 0.5338 0.8858 0.4157; 0.3169 0.4962 0.6949; 0.5406 0.7577 0.7459; 0.3214 0.6928 0.0167; 0.5091 0.8772 0.0398; 0.6754 0.0386 0.2135; 0.8018 0.2781 0.2191; 0.6630 0.1662 0.4665; 0.8197 0.4086 0.4688; 0.6827 0.9968 0.7218; 0.8347 0.2617 0.7284; 0.6708 0.2023 0.9808; 0.8518 0.4419 0.9847; 0.6750 0.4981 0.2381; 0.8088 0.7421 0.2117; 0.6669 0.6667 0.4256; 0.8267 0.9228 0.4779; 0.7023 0.5281 0.7139; 0.8452 0.7751 0.7194; 0.6246 0.6487 0.0261; 0.8341 0.9241 0.9577"}}, "run_times": ["one route's r²SCAN+rVV10 relaxations and elastic bands in our DFT code, with starts and steps from PET-MAD (96 atoms): 987 s on 8 vCPUs (Intel Xeon).", "a search for paths with PET-MAD, and its r²SCAN+rVV10 saddles in our DFT code, 2 runs (96 atoms): 2,576 to 3,974 s each on 16 vCPUs (AMD EPYC, Intel Xeon).", "r²SCAN+rVV10 single points in our DFT code, with a search for lower electronic states and Bader charges (96 atoms): 736 s on 16 vCPUs (Intel Xeon).", "the phases, bands and saddle relaxed again in r²SCAN, in our DFT code, with steps from PET-MAD (96 atoms): 1,314 s on 8 vCPUs (Intel Xeon).", "r²SCAN single points in our DFT code, with a search for lower electronic states (96 atoms): 83 s on 16 vCPUs (AMD EPYC).", "the phases, bands and saddle relaxed again in PBEsol, in our DFT code, with steps from PET-MAD (96 atoms): 1,030 s on 8 vCPUs (Intel Xeon).", "PBEsol single points in our DFT code, with a search for lower electronic states (96 atoms): 42 s on 16 vCPUs (AMD EPYC).", "the phases, bands and saddle relaxed again in LDA, in our DFT code, with steps from PET-MAD (96 atoms): 1,381 s on 8 vCPUs (Intel Xeon).", "LDA single points in our DFT code, with a search for lower electronic states (96 atoms): 55 s on 16 vCPUs (Intel Xeon).", "HSE06 single points in our DFT code, with a search for lower electronic states (96 atoms): 1,802 s on 16 vCPUs (AMD EPYC).", "r²SCAN+rVV10 single points in our DFT code, with a search for lower electronic states and Berry phases (96 atoms): 132 s on 16 vCPUs (Intel Xeon).", "r²SCAN single points in our DFT code, with a search for lower electronic states and Berry phases (96 atoms): 92 s on 16 vCPUs (AMD EPYC).", "PBEsol single points in our DFT code, with a search for lower electronic states and Berry phases (96 atoms): 67 s on 16 vCPUs (AMD EPYC).", "LDA single points in our DFT code, with a search for lower electronic states and Berry phases (96 atoms): 320 s on 16 vCPUs (Intel Xeon)."]}